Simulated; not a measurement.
{"conductor": "HfSi2 (C49)", "space_group": "Cmcm (63)", "shape": "a free-standing wire along [100]", "atoms_in_the_bare_cut's_repeat": "Hf4Si8", "nominal_diameter_nm_at_r²SCAN's_lattice": 0.82, "series": ["The wires of HfSi2 (C49) along [100]", "Conductors' bare wires of about 0.8 nm in diameter"], "about": "The ballistic conductance counts the channels that are open along the current, with the atoms at rest. It's the most that this perfect periodic structure could pass, with ideal contacts, and isn't a resistivity: a real line conducts far less once it's longer than a mean free path, and roughness can scatter its surface's states most.", "method": "Plane-wave PAW DFT in VASP, in r²SCAN, PBEsol, RPBE and PBEsol+SOC, at 450 eV, with the datasets Si and Hf_pv, about 11 Å of vacuum and no dipole correction. The structure is r²SCAN's, and in PBEsol and RPBE it's scaled evenly to that method's own bulk volume, without being relaxed again. PBEsol+SOC adds spin–orbit coupling to PBEsol's converged potential, without further self-consistency. The self-consistent run, which gives the work function, has a Gaussian smearing of 0.06 eV, and k-points that span 60 Å or more. In its fixed potential we took the bands and their slopes at 69 k-points in r²SCAN, on a mesh that is 4 times as fine near the Fermi level. Our own script then continued each level linearly across its cell of that mesh, found the chemical potential at 300 K, and averaged the number of open channels over the electrons' energies. The bulk's values are calculated likewise, along the same direction. The nominal diameter and cross-section are those of a cylinder that holds the conductor's atoms at the bulk's mean volume for an atom. The excess energy is at 0 K, over as much of the bulk crystal as its atoms make. 1 fΩ m² is 10⁻¹⁵ Ω m², and one quantum is 77.5 µS.", "structure_found_by": "Of the round cuts of about this diameter through the crystal, we took the one that breaks the fewest bonds for its girth and keeps near the formula, by a count of bonds and not by DFT. It keeps r²SCAN's bulk lattice along its axis, in the shortest repeat. PBEsol relaxed all its atoms, both as cut and from a shaken start with no symmetry. The shaken one ended no lower, to within 5 meV, so r²SCAN then relaxed the other. Longer repeats and other packings weren't searched, so it needn't be the lowest form, and a real wire might reconstruct or break up. r²SCAN's relaxation has 0.1 eV of smearing, and k-points that span 80 Å or more. With those it also tried a start with parallel moments and one with mixed signs. No moment of 0.1 μB stayed that lowers the cell by 3 meV, so the final runs start with no spin. r²SCAN was also searched again with its final run's settings, from parallel and mixed moments, and the lowest settled state is taken if it's over 3 meV lower, in that method alone and with no further relaxation.", "tests": "Our sums gave free electrons' exact conductance within 1% in one, two and three dimensions, but they can miscount at a node or a small gap, usually upwards, unless the mesh there is very fine. Several metals' bulk conductances are within about 1% of those that a second code, our DFT code, gave by another method, and CoSi's and CuAl2's within 3%. A finer mesh moved most tested bulks' by at most about 1%. In six wires, of Cu, Ru, Mo, NiAl, CoSi and NbAs, a cutoff of 600 eV, 5 Å more vacuum or denser k-points in the self-consistent run moved r²SCAN's conductance by at most 1.3%, its excess energy by 0.2% and its work function by 0.09 eV (2%). Two other settings matter more. ", "lab_check": "The conductance hasn't been checked against measurements. The work functions missed our check, on 24 clean faces of ten elements, in films of 1.5 nm or more, against Derry, Kern and Worth's recommended values (as arXiv:1902.07811 quotes them). On average r²SCAN's were 0.28 eV (5.9%) off, PBEsol's 0.20 eV (4.2%) and RPBE's 0.41 eV (8.7%), mostly too low, where our mark was 5%. Their changes between faces were 38 to 43% off, against a mark of 35%, though about 89% had the right sign.", "doubts": ["Some of these results are doubtful; see the notes after them."], "results": {"r²SCAN": {"ballistic_conductance_along": {"[100]": {"in_quanta_of_2e2_over_h": 2.9, "per_area_of_the_cross_section_per_fOhm_m2": 0.424, "the_bulk's_per_fOhm_m2": 0.365, "over_the_bulk's": 1.16, "quanta_with_the_chemical_potential_shifted_by_eV": {"-0.2": 3.81, "-0.1": 3.33, "+0.1": 2.8, "+0.2": 2.84}, "conductivity_over_the_bulk's_if_all_states_had_one_lifetime": 0.515}}, "density_of_states_at_the_chemical_potential_per_eV_and_atom_of_the_conductor": 0.61, "the_bulk's_density_of_states": 0.216, "work_function_eV": 4.17, "excess_energy_eV_per_atom": 1.013, "excess_energy_per_nominal_surface_J_m2": 2.06}, "PBEsol": {"lengths_scaled_by": 0.9942, "ballistic_conductance_along": {"[100]": {"in_quanta_of_2e2_over_h": 3.3, "per_area_of_the_cross_section_per_fOhm_m2": 0.487, "the_bulk's_per_fOhm_m2": 0.375, "over_the_bulk's": 1.3, "quanta_with_the_chemical_potential_shifted_by_eV": {"-0.2": 3.58, "-0.1": 3.39, "+0.1": 2.99, "+0.2": 3.0}, "conductivity_over_the_bulk's_if_all_states_had_one_lifetime": 0.555}}, "density_of_states_at_the_chemical_potential_per_eV_and_atom_of_the_conductor": 0.8, "the_bulk's_density_of_states": 0.227, "work_function_eV": 4.19, "excess_energy_eV_per_atom": 1.079, "excess_energy_per_nominal_surface_J_m2": 2.22}, "RPBE": {"lengths_scaled_by": 1.0101, "ballistic_conductance_along": {"[100]": {"in_quanta_of_2e2_over_h": 3.1, "per_area_of_the_cross_section_per_fOhm_m2": 0.443, "the_bulk's_per_fOhm_m2": 0.379, "over_the_bulk's": 1.17, "quanta_with_the_chemical_potential_shifted_by_eV": {"-0.2": 3.92, "-0.1": 3.66, "+0.1": 2.91, "+0.2": 2.66}, "conductivity_over_the_bulk's_if_all_states_had_one_lifetime": 0.539}}, "density_of_states_at_the_chemical_potential_per_eV_and_atom_of_the_conductor": 0.728, "the_bulk's_density_of_states": 0.244, "work_function_eV": 4.05, "excess_energy_eV_per_atom": 0.877, "excess_energy_per_nominal_surface_J_m2": 1.75}, "PBEsol+SOC": {"lengths_scaled_by": 0.9942, "ballistic_conductance_along": {"[100]": {"in_quanta_of_2e2_over_h": 3.1, "per_area_of_the_cross_section_per_fOhm_m2": 0.458, "the_bulk's_per_fOhm_m2": 0.369, "over_the_bulk's": 1.24, "quanta_with_the_chemical_potential_shifted_by_eV": {"-0.2": 3.45, "-0.1": 3.03, "+0.1": 3.02, "+0.2": 2.97}, "conductivity_over_the_bulk's_if_all_states_had_one_lifetime": 0.53}}, "density_of_states_at_the_chemical_potential_per_eV_and_atom_of_the_conductor": 0.715, "the_bulk's_density_of_states": 0.231}}, "agreement_on_the_conductance_per_area": {"[100]": {"range_across_methods_as_percent_of_their_mean": 14, "it_is": "above the bulk's in every method"}}, "inside_the_wire": {"about": "In r²SCAN. The shares of the conductance along [100] weigh each state by its projections on the atoms' spheres, which favour d orbitals.", "a_bond_joins_atoms_of_the_ideal_cut_within_A": 3.23, "percent_of_the_bulk's_bonds_lost": 31, "mean_change_in_a_bond's_length_percent": 1.0, "widest_distance_across_between_nuclei_A": 7.8, "percent_of_atoms_that_lost_a_bond": 83, "percent_of_the_conductance_on_those": 96}, "structure_in_r²SCAN": {"repeat_A": [[3.6583, 0.0, 0.0]], "currents'_directions": {"[100]": [1.0, 0.0, 0.0]}, "atoms_A": [["Si", 1.829, 5.149, 8.327], ["Hf", 0.0, 2.992, 8.049], ["Si", 1.829, 3.294, 10.498], ["Hf", 0.0, 5.141, 10.307], ["Hf", 0.0, 7.294, 7.946], ["Si", 1.829, 7.112, 10.06], ["Si", 1.829, 1.207, 8.846], ["Si", 0.0, 5.207, 5.053], ["Si", 1.829, 3.867, 6.145], ["Hf", 0.0, 1.505, 10.627], ["Si", 1.829, 6.389, 6.135], ["Si", 1.829, 9.043, 8.813]]}, "notes_on_the_results": {"doubts": ["An atom moved by 0.7 Å from the ideal cut, so this has partly rebuilt itself, and may no longer have the named faces or the crystal's packing."]}, "run_times": ["r²SCAN relaxation of a bulk crystal, in VASP, 2 runs (6 atoms): 126 to 372 s each on 16 vCPUs (AMD EPYC, Intel Xeon).", "r²SCAN bands of a bulk crystal, in VASP (6 atoms): 3,902 s on 32 vCPUs (Intel Xeon).", "PBEsol relaxation of a bulk crystal, in VASP, 2 runs (6 atoms): 68 to 197 s each on 16 vCPUs (Intel Xeon).", "PBEsol bands of a bulk crystal, in VASP (6 atoms): 1,772 s on 32 vCPUs (Intel Xeon).", "RPBE relaxation of a bulk crystal, in VASP, 2 runs (6 atoms): 61 to 312 s each on 16 vCPUs (AMD EPYC).", "RPBE bands of a bulk crystal, in VASP (6 atoms): 1,816 s on 32 vCPUs (AMD EPYC).", "PBEsol bands with spin–orbit coupling of a bulk crystal, in VASP (6 atoms): 18,335 s on 32 vCPUs (AMD EPYC).", "PBEsol relaxation of a wire, in VASP, 2 runs (12 atoms): 215 to 278 s each on 32 vCPUs (AMD EPYC).", "r²SCAN relaxation of a wire, in VASP (12 atoms): 2,435 s on 32 vCPUs (AMD EPYC).", "r²SCAN single point of a wire, in VASP, 4 runs (12 atoms): 270 to 797 s each on 32 vCPUs (AMD EPYC).", "r²SCAN bands of a wire, in VASP (12 atoms): 772 s on 32 vCPUs (Intel Xeon).", "r²SCAN single point of a bulk crystal, in VASP (6 atoms): 751 s on 16 vCPUs (Intel Xeon).", "PBEsol bands of a wire, in VASP (12 atoms): 268 s on 32 vCPUs (AMD EPYC).", "PBEsol single point of a bulk crystal, in VASP (6 atoms): 313 s on 16 vCPUs (AMD EPYC).", "RPBE bands of a wire, in VASP (12 atoms): 326 s on 32 vCPUs (AMD EPYC).", "RPBE single point of a bulk crystal, in VASP (6 atoms): 207 s on 16 vCPUs (AMD EPYC).", "PBEsol bands with spin–orbit coupling of a wire, in VASP (12 atoms): 811 s on 32 vCPUs (AMD EPYC)."]}